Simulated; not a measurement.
{"formula": "Al2SbP", "space_group": "I-42d", "property": "spin–orbit splittings at the band edges", "method": {"name": "r²SCAN with spin–orbit coupling", "program": "dft", "known_error": "In our tests on 11 semiconductors with no atom heavier than tellurium, r²SCAN's split-off energies were typically 5% under the measured ones (in Carrier and Wei, arXiv:cond-mat/0403409), while its gaps are usually too narrow, and its spin splittings have had only one test against measurement (Sakano et al., arXiv:1205.3005)."}, "notes": ["The bands, and so the gap, were made self-consistent with spin–orbit coupling, with no atom moved.", "The remaining notes are on the crystal's structure and ground state.", "The gap in r²SCAN+rVV10 is typically 20 to 30% too narrow, by our tests."], "values": {"r²SCAN_gap_without_the_coupling_eV": 1.5, "r²SCAN_gap_with_the_coupling_eV": 1.41, "valence_top_at": "Γ", "conduction_bottom_at": "Γ", "valence_split_off_energy_eV": 0.38, "valence_spin_splitting_meV": 2, "valence_spin_splitting_coefficient_α_eV_Å": 0.11, "conduction_spin_splitting_meV": 0, "conduction_spin_splitting_coefficient_α_eV_Å": "under 0.05"}, "structure": {"cell": {"a": 5.815, "c": 11.538}, "sites": [["Al", "8d", 0.288, 0.25, 0.125], ["Sb", "4a", 0, 0, 0], ["P", "4b", 0, 0, 0.5]], "relaxed_in": "r²SCAN+rVV10", "starting_structure": "a calculated one from the Alexandria database"}, "ground_state": {"method": "r²SCAN+rVV10", "program": "dft", "energy_above_hull_meV_per_atom": 36, "magnetic_order": "none"}, "notes_on_the_results": {"notes": ["Without the coupling, the valence edge at Γ has three levels within 124 meV. With it, the second pair of levels there lies 93 meV lower than the first, and the third 435 meV lower. That fits one threefold level which the crystal field has split, with a split-off energy of 377 meV, though the levels' orbitals weren't examined.", "Without the coupling, the conduction edge isn't a threefold level that lies clear of the other bands, so it gets no split-off energy.", "Spins at the valence edge: the band's two branches lie 1.7 meV apart. The edge lies 0.008 Å⁻¹ from Γ, where time reversal makes them meet, and under 1 meV higher than the band there. Near Γ they part by 2αk, with a linear coefficient α of 0.11 eV Å across [0 0 1] and next to nothing along it. The spins turn the opposite way to k as k goes round the point, in Dresselhaus's pattern. Their component along any one axis makes up at most 50% of their squared length, with each direction of k weighted by its splitting squared. By the same measure, Rashba's pattern makes up 0%.", "Spins at the conduction edge: the band's two branches lie within 1 meV of each other. Near Γ they have no splitting that is linear in k, or one with a coefficient under 0.05 eV Å."]}, "run_times": {"this_property": ["r²SCAN single point, 2 runs (8 atoms): 3 s (75 k-points) and 10 s (200 k-points) on 4 vCPUs (AMD EPYC).", "r²SCAN single point with band energies, 3 runs (8 atoms, 75 k-points): from 5 s (bands at 12 k-points) to 9 s (bands at 49 k-points) on 4 vCPUs (AMD EPYC), summing to 19 s.", "r²SCAN+SOC single point with band energies (8 atoms, 75 k-points, with a search for the band edges over many further k-points): 23 s on 16 vCPUs (AMD EPYC).", "Together these used 8.3 vCPU-minutes."]}}